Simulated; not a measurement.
{"formula": "W10O29", "space_group": "P2/m", "property": "Bader charges", "method": {"name": "r²SCAN+U (U = 3 eV on W), with Bader's analysis of the density", "program": "our DFT code", "known_error": "In our tests on over 100 crystals, our DFT code's and VASP's mean charges of an element differed by 0.01 e in the median, and by about 0.3 e at most, in perchlorates, where our DFT code's match a calculation with all the electrons."}, "notes": ["Sites are numbered by element in the order of the structure's list, and are given only where an element's atoms differ by 0.05 e or more.", "A Bader charge is not an oxidation state: in a salt it's usually smaller, and in an alloy it also counts how the atoms share the space.", "Our own script averages the atoms' charges, and gives any maximum of the density on a bond between two like atoms of a non-metal or metalloid to those atoms.", "Electrons between the atoms, as in an electride, count as an atom's unless the density has a maximum there.", "The values leave out spin–orbit coupling.", "The remaining notes are on the crystal's structure and ground state.", "r²SCAN+U can choose the wrong magnetic order, or give one to a crystal that really has none."], "caution": "The crystal's structure or ground state is in some doubt; see the notes after the results.", "values": {"mean_charges_e": {"W": 3.21, "O": -1.11}, "charges_of_unlike_sites_e": {"W1": 3.2, "W2": 3.24, "W3": 3.15, "W4": 3.23, "W5": 3.2, "W6": 3.21, "W7": 3.23, "W8": 3.25, "W9": 3.17, "W10": 3.18, "O1": -1.1, "O2": -1.09, "O3": -1.08, "O4": -1.08, "O5": -1.09, "O6": -1.04, "O7": -1.09, "O8": -1.09, "O9": -1.08, "O10": -1.09, "O11": -1.08, "O12": -1.09, "O13": -1.1, "O14": -1.21, "O15": -1.07, "O16": -1.08, "O17": -1.23, "O18": -1.1, "O19": -1.08, "O20": -1.06, "O21": -1.12, "O22": -1.12, "O23": -1.11, "O24": -1.13, "O25": -1.13, "O26": -1.12, "O27": -1.12, "O28": -1.13, "O29": -1.12, "O30": -1.12}, "mean_basin_volumes_Å3": {"W": 8.9, "O": 14.8}}, "structure": {"cell": {"a": 12.139, "b": 3.775, "c": 23.65, "beta": 94.77}, "sites": [["W", "2m", 0.0115, 0, 0.8232], ["W", "2m", 0.1155, 0, 0.3299], ["W", "2m", 0.1424, 0, 0.9731], ["W", "2m", 0.176, 0, 0.619], ["W", "2m", 0.2358, 0, 0.4861], ["W", "2m", 0.276, 0, 0.1225], ["W", "2m", 0.3037, 0, 0.7732], ["W", "2m", 0.4028, 0, 0.2755], ["W", "2m", 0.4325, 0, 0.9255], ["W", "2m", 0.4747, 0, 0.5682], ["O", "1a", 0, 0, 0], ["O", "1d", 0.5, 0, 0], ["O", "2m", 0.0371, 0, 0.6381], ["O", "2m", 0.0507, 0, 0.2591], ["O", "2m", 0.081, 0, 0.8954], ["O", "2m", 0.1254, 0, 0.5322], ["O", "2m", 0.1263, 0, 0.1537], ["O", "2m", 0.1629, 0, 0.7907], ["O", "2m", 0.1719, 0, 0.4158], ["O", "2m", 0.2098, 0, 0.0505], ["O", "2m", 0.252, 0, 0.687], ["O", "2m", 0.2562, 0, 0.3124], ["O", "2m", 0.2908, 0, 0.9483], ["O", "2m", 0.3197, 0, 0.5735], ["O", "2m", 0.3346, 0, 0.2061], ["O", "2m", 0.3689, 0, 0.8446], ["O", "2m", 0.4012, 0, 0.4795], ["O", "2m", 0.4178, 0, 0.1028], ["O", "2m", 0.4576, 0, 0.7429], ["O", "2m", 0.4657, 0, 0.3618], ["O", "2n", 0.0209, 0.5, 0.8172], ["O", "2n", 0.1077, 0.5, 0.3385], ["O", "2n", 0.1445, 0.5, 0.9729], ["O", "2n", 0.1822, 0.5, 0.6108], ["O", "2n", 0.2517, 0.5, 0.488], ["O", "2n", 0.2699, 0.5, 0.129], ["O", "2n", 0.3122, 0.5, 0.7651], ["O", "2n", 0.3964, 0.5, 0.2854], ["O", "2n", 0.4374, 0.5, 0.9221], ["O", "2n", 0.4725, 0.5, 0.5625]], "relaxed_in": "r²SCAN+U (U = 3 eV on W)", "starting_structure": "a measured one from the Crystallography Open Database"}, "ground_state": {"method": "r²SCAN+U", "program": "our DFT code", "energy_above_hull_meV_per_atom": 8, "magnetic_order": "ferromagnetic", "kind_of_order_is_decided_in_this_method": false}, "notes_on_the_results": {"notes": ["The basins leave out 4% of the cell, where the density is under 0.001 electrons per bohr³.", "The remaining notes are on the crystal's structure and ground state.", "The magnetic order is undecided, since the lowest states are too close to rank with confidence.", "The ground state's Fermi level lies about 0.6 eV above a gap of about 1.4 eV, with 4 electrons between them for every 78 atoms.", "The crystal comes out as a metal with its U, which suits insulators: a U favours moments, and an order of charges or orbitals that would open a gap can be missed."]}, "run_times": {"this_property": ["Our DFT code, r²SCAN+U single point with Bader charges (78 atoms, 120 k-points, spin-polarised): 10 min on 32 vCPUs (AMD EPYC)."]}}